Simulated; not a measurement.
{"series": "Ions by the loss of OSiMe3 from MMe(OSiMe3), in the gas", "what_changes": "the central atom, M", "about": "These values are gathered from the members' own records, and the series may have further members that aren't given here. A pair of members is compared in the methods that have both. The methods disagree on it if two put it in opposite orders, each by more than any stated margin, and it's otherwise too close to tell if one is within that margin. Signs are counted likewise. A percentage is null where the mean size is within the margin. Agreement between methods doesn't show that they're right.", "quantities": [{"quantity": "the threshold at 0 K of dissociative attachment, with the electron on what is lost, in eV", "methods_and_checks": ["A threshold is the least energy that an electron has to bring for the parts at rest, with no barrier or resonance calculated, and a negative one means that the step gives out energy. Single points in PySCF, in a triple-zeta basis with diffuse functions (quadruple zeta for CCSD(T)), on ωB97X-D3(BJ) structures, with a shared spin–orbit shift and, unless the value is vertical, zero-point energy. A member may never have been made. Each ion has the lowest form that any start reached. Other isomers weren't searched for, and may lie lower. Thresholds of attachment aren't checked against measurements."], "members": [{"member": "e⁻ + ZnMe(OSiMe3) → ZnMe + OSiMe3⁻", "ωB97M-V": 1.7, "PBE0-D3(BJ)": 1.68, "r²SCAN-D4": 1.66, "B2GP-PLYP-D3(BJ)": 1.74}, {"member": "e⁻ + AlMe(OSiMe3) → AlMe + OSiMe3⁻", "ωB97M-V": 1.17, "PBE0-D3(BJ)": 1.46, "r²SCAN-D4": 1.58, "B2GP-PLYP-D3(BJ)": 1.38, "CCSD(T)": 1.22}, {"member": "e⁻ + GaMe(OSiMe3) → GaMe + OSiMe3⁻", "ωB97M-V": 0.11, "PBE0-D3(BJ)": 0.3, "r²SCAN-D4": 0.38, "B2GP-PLYP-D3(BJ)": 0.28, "CCSD(T)": 0.13}, {"member": "e⁻ + InMe(OSiMe3) → InMe + OSiMe3⁻", "ωB97M-V": -0.25, "PBE0-D3(BJ)": -0.14, "r²SCAN-D4": -0.05, "B2GP-PLYP-D3(BJ)": -0.21, "CCSD(T)": -0.31}, {"member": "e⁻ + SeMe(OSiMe3) → SeMe + OSiMe3⁻", "ωB97M-V": -0.14, "PBE0-D3(BJ)": -0.04, "r²SCAN-D4": -0.15, "B2GP-PLYP-D3(BJ)": -0.13, "CCSD(T)": -0.16}, {"member": "e⁻ + TeMe(OSiMe3) → TeMe + OSiMe3⁻", "ωB97M-V": -0.17, "PBE0-D3(BJ)": -0.09, "r²SCAN-D4": -0.19, "B2GP-PLYP-D3(BJ)": -0.13, "CCSD(T)": -0.18}], "agreement": {"margin": 0.05, "all methods": {"on_each_member's_sign": {"agree": 4, "disagree": 0, "too_close_to_tell": 2}, "on_each_pair's_order": {"agree": 12, "disagree": 2, "too_close_to_tell": 1}}, "PBE0-D3(BJ) against ωB97M-V": {"on_each_member's_sign": {"agree": 5, "disagree": 0, "too_close_to_tell": 1}, "on_each_pair's_order": {"agree": 13, "disagree": 0, "too_close_to_tell": 2}, "mean_difference": 0.125, "mean_absolute_difference_as_percent_of_the_mean_size": 22.3, "mean_absolute_difference_in_changes_between_members_as_percent_of_their_mean_size": 13.5}, "r²SCAN-D4 against ωB97M-V": {"on_each_member's_sign": {"agree": 5, "disagree": 0, "too_close_to_tell": 1}, "on_each_pair's_order": {"agree": 12, "disagree": 2, "too_close_to_tell": 1}, "mean_difference": 0.135, "mean_absolute_difference_as_percent_of_the_mean_size": 26.8, "mean_absolute_difference_in_changes_between_members_as_percent_of_their_mean_size": 23.8}, "B2GP-PLYP-D3(BJ) against ωB97M-V": {"on_each_member's_sign": {"agree": 6, "disagree": 0}, "on_each_pair's_order": {"agree": 14, "disagree": 0, "too_close_to_tell": 1}, "mean_difference": 0.085, "mean_absolute_difference_as_percent_of_the_mean_size": 14.4, "mean_absolute_difference_in_changes_between_members_as_percent_of_their_mean_size": 9.9}, "CCSD(T) against ωB97M-V": {"on_each_member's_sign": {"agree": 5, "disagree": 0}, "on_each_pair's_order": {"agree": 9, "disagree": 0, "too_close_to_tell": 1}, "mean_difference": -0.004, "mean_absolute_difference_as_percent_of_the_mean_size": 8.7, "mean_absolute_difference_in_changes_between_members_as_percent_of_their_mean_size": 8.3}}}, {"quantity": "the threshold at 0 K of dissociative ionisation, in eV", "methods_and_checks": ["A threshold is the least energy that an electron has to bring for the parts at rest, with no barrier or resonance calculated, and a negative one means that the step gives out energy. Single points in PySCF, in a triple-zeta basis with diffuse functions (quadruple zeta for CCSD(T)), on ωB97X-D3(BJ) structures, with a shared spin–orbit shift and, unless the value is vertical, zero-point energy. A member may never have been made. Each ion has the lowest form that any start reached. Other isomers weren't searched for, and may lie lower. The check that follows covers only the members that are marked as within it. On 16 measured thresholds of dissociative ionisation (of halomethanes, three hydrides and three carbonyls), ωB97M-V is off by a mean of 0.25 eV (2.1%), which passes the limit of 3% that was set beforehand, as do its trends."], "members": [{"member": "e⁻ + ZnMe(OSiMe3) → ZnMe⁺ + OSiMe3 + 2 e⁻", "ωB97M-V": 11.85, "PBE0-D3(BJ)": 11.72, "r²SCAN-D4": 11.87, "B2GP-PLYP-D3(BJ)": 11.93}, {"member": "e⁻ + AlMe(OSiMe3) → AlMe⁺ + OSiMe3 + 2 e⁻", "ωB97M-V": 11.8, "PBE0-D3(BJ)": 11.84, "r²SCAN-D4": 11.91, "B2GP-PLYP-D3(BJ)": 12.02, "CCSD(T)": 12.12}, {"member": "e⁻ + GaMe(OSiMe3) → GaMe⁺ + OSiMe3 + 2 e⁻", "ωB97M-V": 10.82, "PBE0-D3(BJ)": 10.76, "r²SCAN-D4": 10.88, "B2GP-PLYP-D3(BJ)": 11.0, "CCSD(T)": 11.06}, {"member": "e⁻ + InMe(OSiMe3) → InMe⁺ + OSiMe3 + 2 e⁻", "ωB97M-V": 10.05, "PBE0-D3(BJ)": 9.89, "r²SCAN-D4": 9.97, "B2GP-PLYP-D3(BJ)": 10.07, "CCSD(T)": 10.16}, {"member": "e⁻ + SeMe(OSiMe3) → SeMe⁺ + OSiMe3 + 2 e⁻", "ωB97M-V": 11.6, "PBE0-D3(BJ)": 11.5, "r²SCAN-D4": 11.43, "B2GP-PLYP-D3(BJ)": 11.65, "CCSD(T)": 11.75}, {"member": "e⁻ + TeMe(OSiMe3) → TeMe⁺ + OSiMe3 + 2 e⁻", "ωB97M-V": 11.09, "PBE0-D3(BJ)": 10.98, "r²SCAN-D4": 10.89, "B2GP-PLYP-D3(BJ)": 11.13, "CCSD(T)": 11.2}], "agreement": {"margin": 0.05, "all methods": {"on_each_member's_sign": {"agree": 6, "disagree": 0}, "on_each_pair's_order": {"agree": 13, "disagree": 0, "too_close_to_tell": 2}}, "PBE0-D3(BJ) against ωB97M-V": {"on_each_member's_sign": {"agree": 6, "disagree": 0}, "on_each_pair's_order": {"agree": 14, "disagree": 0, "too_close_to_tell": 1}, "mean_difference": -0.0867, "mean_absolute_difference_as_percent_of_the_mean_size": 0.9, "mean_absolute_difference_in_changes_between_members_as_percent_of_their_mean_size": 9.8}, "r²SCAN-D4 against ωB97M-V": {"on_each_member's_sign": {"agree": 6, "disagree": 0}, "on_each_pair's_order": {"agree": 13, "disagree": 0, "too_close_to_tell": 2}, "mean_difference": -0.0433, "mean_absolute_difference_as_percent_of_the_mean_size": 1.0, "mean_absolute_difference_in_changes_between_members_as_percent_of_their_mean_size": 18.8}, "B2GP-PLYP-D3(BJ) against ωB97M-V": {"on_each_member's_sign": {"agree": 6, "disagree": 0}, "on_each_pair's_order": {"agree": 14, "disagree": 0, "too_close_to_tell": 1}, "mean_difference": 0.0983, "mean_absolute_difference_as_percent_of_the_mean_size": 0.9, "mean_absolute_difference_in_changes_between_members_as_percent_of_their_mean_size": 11.6}, "CCSD(T) against ωB97M-V": {"on_each_member's_sign": {"agree": 5, "disagree": 0}, "on_each_pair's_order": {"agree": 10, "disagree": 0}, "mean_difference": 0.186, "mean_absolute_difference_as_percent_of_the_mean_size": 1.7, "mean_absolute_difference_in_changes_between_members_as_percent_of_their_mean_size": 12.9}}}, {"quantity": "the threshold at 0 K of dissociative attachment, with the electron on what remains, in eV", "methods_and_checks": ["A threshold is the least energy that an electron has to bring for the parts at rest, with no barrier or resonance calculated, and a negative one means that the step gives out energy. Single points in PySCF, in a triple-zeta basis with diffuse functions (quadruple zeta for CCSD(T)), on ωB97X-D3(BJ) structures, with a shared spin–orbit shift and, unless the value is vertical, zero-point energy. A member may never have been made. Each ion has the lowest form that any start reached. Other isomers weren't searched for, and may lie lower. Thresholds of attachment aren't checked against measurements."], "members": [{"member": "e⁻ + ZnMe(OSiMe3) → ZnMe⁻ + OSiMe3", "ωB97M-V": 3.79, "PBE0-D3(BJ)": 3.67, "r²SCAN-D4": 3.7, "B2GP-PLYP-D3(BJ)": 3.93}, {"member": "e⁻ + InMe(OSiMe3) → InMe⁻ + OSiMe3", "ωB97M-V": 2.54, "PBE0-D3(BJ)": 2.38, "r²SCAN-D4": 2.42, "B2GP-PLYP-D3(BJ)": 2.64, "CCSD(T)": 2.59}, {"member": "e⁻ + SeMe(OSiMe3) → SeMe⁻ + OSiMe3", "ωB97M-V": 1.1, "PBE0-D3(BJ)": 1.06, "r²SCAN-D4": 0.96, "B2GP-PLYP-D3(BJ)": 1.18, "CCSD(T)": 1.16}, {"member": "e⁻ + TeMe(OSiMe3) → TeMe⁻ + OSiMe3", "ωB97M-V": 1.1, "PBE0-D3(BJ)": 1.05, "r²SCAN-D4": 0.97, "B2GP-PLYP-D3(BJ)": 1.24, "CCSD(T)": 1.2}], "agreement": {"margin": 0.05, "all methods": {"on_each_member's_sign": {"agree": 4, "disagree": 0}, "on_each_pair's_order": {"agree": 5, "disagree": 0, "too_close_to_tell": 1}}, "PBE0-D3(BJ) against ωB97M-V": {"on_each_member's_sign": {"agree": 4, "disagree": 0}, "on_each_pair's_order": {"agree": 5, "disagree": 0, "too_close_to_tell": 1}, "mean_difference": -0.0925, "mean_absolute_difference_as_percent_of_the_mean_size": 4.3, "mean_absolute_difference_in_changes_between_members_as_percent_of_their_mean_size": 4.5}, "r²SCAN-D4 against ωB97M-V": {"on_each_member's_sign": {"agree": 4, "disagree": 0}, "on_each_pair's_order": {"agree": 5, "disagree": 0, "too_close_to_tell": 1}, "mean_difference": -0.12, "mean_absolute_difference_as_percent_of_the_mean_size": 5.6, "mean_absolute_difference_in_changes_between_members_as_percent_of_their_mean_size": 1.7}, "B2GP-PLYP-D3(BJ) against ωB97M-V": {"on_each_member's_sign": {"agree": 4, "disagree": 0}, "on_each_pair's_order": {"agree": 5, "disagree": 0, "too_close_to_tell": 1}, "mean_difference": 0.115, "mean_absolute_difference_as_percent_of_the_mean_size": 5.4, "mean_absolute_difference_in_changes_between_members_as_percent_of_their_mean_size": 2.3}, "CCSD(T) against ωB97M-V": {"on_each_member's_sign": {"agree": 3, "disagree": 0}, "on_each_pair's_order": {"agree": 2, "disagree": 0, "too_close_to_tell": 1}, "mean_difference": 0.07, "mean_absolute_difference_as_percent_of_the_mean_size": 4.4, "mean_absolute_difference_in_changes_between_members_as_percent_of_their_mean_size": 3.5}}}]}